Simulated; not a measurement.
{"formula": "Si3N4", "space_group": "P31c", "property": "point defect", "of": {"defect": "interstitial O"}, "method": {"name": "HSE06 supercell at one k-point, with the atoms relaxed from where r²SCAN left them after a search in PBEsol, and corrected for its size, with r²SCAN's changes of energy in a larger supercell of 168 atoms", "program": "VASP 6.6.1, with our DFT code for the band gap and the permittivities, and pydefect 0.10.1 for the correction", "known_error": "This sort of defect wasn't checked systematically, but donors' levels deeper than 0.1 eV were 0.3 eV from measured ones on average, and anion vacancies' 0.5 eV; those tests had no larger supercell and no relaxation in the hybrid. This method failed a later check on impurities of many sorts, though it would have passed without the cases in Ge. It missed 11 of 52 measured levels, and we allowed at most a fifth. With each missed one put at a band edge, it was off by 17% of the gap on average, and a guess of mid-gap by 24%. That leaves out 54 more, which it hadn't settled or hadn't been run for. Of the 33 in hosts other than Ge it missed 2, and was off by 9%, against that guess's 24%."}, "notes": ["Charges from +2 to −2 were calculated, in a supercell of 84 atoms whose images lie 9.6 Å apart. There, at one mean-value k-point, away from Γ, VASP relaxed 29 defect structures with PBEsol, and then, with r²SCAN, the best at each charge that the defect held. A relaxation stops, often at its first step in the second functional, once it is predicted to gain under 4 meV more in the first or 8 meV in the second, and that gain is counted. One that runs out of steps may have up to 50 meV left. The size correction (after Kumagai and Oba) uses a static permittivity of 7.6 to 7.8 by axis.", "Each charge's spin was chosen at a k-point that splits degenerate levels, and in PBEsol unless another came close there, so a higher one may be the true one. Only its likeliest places were calculated, so a lower one may have been missed. Only the nearest neighbours are listed, so longer bonds may be left out.", "The remaining notes are on the crystal's structure and ground state.", "The gap in r²SCAN is typically 20 to 30% too narrow, by our tests."], "caution": "Some of these results are doubtful; see the notes after them.", "values": {"host_band_gap_eV": 6.13, "stable_charges": [1, 0, -2], "transition_levels": [{"charges": "+1/0", "above_valence_band_eV": 0.87, "below_conduction_band_eV": 5.27}, {"charges": "0/-2", "above_valence_band_eV": 2.6, "below_conduction_band_eV": 3.53}]}, "structure": {"cell": {"a": 7.752, "c": 5.62}, "sites": [["Si", "6c", 0.082, 0.5125, 0], ["Si", "6c", 0.0863, 0.8329, 0.2921], ["N", "2a", 0, 0, 0.2927], ["N", "2b", "1/3", "2/3", 0.9444], ["N", "6c", 0.0034, 0.6852, 0.0386], ["N", "6c", 0.0455, 0.3902, 0.2727]], "relaxed_in": "r²SCAN", "starting_structure": "a calculated one from the Materials Project"}, "ground_state": {"method": "r²SCAN", "program": "our DFT code", "energy_above_hull_meV_per_atom": 0, "magnetic_order": "none"}, "notes_on_the_results": {"notes": ["VASP then relaxed the perfect cell and five of the defect's structures in HSE06, on the same lattice. The perfect cell's atoms moved by up to 0.01 Å, which gained 0.00 eV, and the defect's structures were given the same moves beforehand. The valence-band top is the perfect cell's highest level, moved by r²SCAN's step from its k-point to the true top, and the gap of 6.1 eV is HSE06's by our DFT code.", "With r²SCAN, VASP also relaxed the states that are stable or nearly so in a larger supercell, of 168 atoms whose images lie 13.4 Å apart, and corrected them likewise. That changed their energies by +0.01 eV at +1, 0.00 eV at 0, +0.02 eV at −1 and +0.06 eV at −2. HSE06 wasn't run in that cell, and its energies at those charges are given the same changes.", "As the Fermi level rises through the gap, the defect's charge goes from +1 to 0, then −2. (+1/0) lies 0.87 eV above the valence-band top and 5.27 eV below the conduction-band bottom. (0/−2) lies 2.60 eV above the valence-band top and 3.53 eV below the conduction-band bottom. It takes more than one electron at once (negative U), and there the charge −1 lies 0.33 eV higher.", "Counting from the valence-band top, the study from r²SCAN's energies, in the same gap, has (+1/0) at 1.00 eV; (0/−2) at 2.65 eV.", "At a charge of −2, it has 2 Si at 1.73 Å, and one N atom has moved 0.7 Å away from it. At a charge of 0, it has 1 N at 1.47 Å. At a charge of +1, with one unpaired electron and 75% of the atoms' spin on one O, it has 1 N at 1.37 Å.", "The defect's own relaxation in HSE06 gained 0.13 eV at +2, 0.03 eV at +1, 0.01 eV at 0, 0.01 eV at −1 and 0.01 eV at −2.", "The following capture's numbers are only for information, and aren't settled, since one of its two states isn't counted as stable. At a charge of 0 the defect can capture an electron from the conduction-band bottom, which frees 3.21 eV. Its luminescence isn't settled, since with the atoms held the charge of −1 didn't stay on the defect, so these numbers are only for information. The atoms then rearrange, by 21.4 amu^½ Å in mass-weighted distance, and give 3.58 eV to phonons, which is more than that, so it gives off no light. Of that relaxation, 0.13 eV is the correction for the cell's size, mostly for the ions' polarisation beyond it. The motion and its forces are only those within the cell. An atom moves by 1.5 Å or more, so that distance is too long if a like site lies nearer. By the forces that set off that motion, the phonons' mean energy is 10 meV, and so the Huang–Rhys factor is 348. The two states' parabolas cross 0.01 eV up, which is the classical barrier to capture without light. Any error in HSE06's gap passes into these energies. This capture is at the level (0/−1), 2.93 eV above the valence-band top and 3.21 eV below the conduction-band bottom. That isn't among the levels above, since the state at a charge of −1 misses being stable by 0.33 eV where it comes nearest. In that state, with one unpaired electron and 89% of the atoms' spin on one O and one N, it has 2 Si at 1.74 to 1.94 Å and 1 N at 2.01 Å.", "HSE06 often makes so wide a gap too narrow, by a few tenths of an eV or, in the widest, by over 2 eV, so levels may lie further from one edge or both than is given, and one just inside the true gap may be missed.", "Another form of this crystal is 3 meV per atom lower, so this one may be unstable to a distortion that this supercell can't hold.", "The functionals r²SCAN, HSE06 and DD-RSH-CAM agree that this defect can turn positive (a donor level) or negative (an acceptor level), and that it is stable at a charge of +1, 0 and −2. A level counts here however deep it is, and needn't dope the crystal. Of the levels that can be compared, (+1/0) differs most: r²SCAN, HSE06 and DD-RSH-CAM put it 16%, 14% and 24% of the way up their gaps, and differ by 10% of the gap. These results aren't independent: each hybrid starts from r²SCAN's structures and spins and tries no other charge, and r²SCAN takes HSE06's band edges.", "Across a series of dopants between the atoms in this crystal, r²SCAN, HSE06 and DD-RSH-CAM agree on the trend of the levels that all three give as values. Among 6 dopants, 23 pairs of those levels have the same charges and lie at least 5% of the gap apart in some functional, and all three put 23 of these pairs in the same order. That leaves out any level that one of them doesn't settle, on which they may agree less. On whether a dopant can turn positive, negative, both or neither anywhere in the gap, they agree for 6 of the 6 whose stable charges all three give."]}, "run_times": {"this_property": ["Our DFT code, r²SCAN single point (28 atoms, 36 k-points): 8 s on 4 vCPUs (AMD EPYC).", "Our DFT code, HSE06 single point with band energies (28 atoms, 24 k-points, bands at 1 k-point): 51 s on 16 vCPUs (AMD EPYC).", "Our DFT code, r²SCAN single point with band energies (28 atoms, 80 k-points, bands at 4 k-points): 10 s on 4 vCPUs (AMD EPYC).", "Our DFT code, r²SCAN DFPT Γ-point phonons, permittivity and Born charges with their ground state (28 atoms, 36 k-points, further k-points of its own for the field's response): 52 s on 16 vCPUs (AMD EPYC).", "pydefect, finite-size charge corrections, 33 runs: 2 to 3 s each on 4 vCPUs, summing to 77 s.", "Its runs, timed or not, include those on the perfect crystal, and the semilocal search for the defect's structures."]}}